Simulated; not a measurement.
{"formula": "Ba2UTiS6", "space_group": "C2/m", "property": "magnetic ground state among collinear orders", "method": {"name": "r²SCAN+rVV10", "program": "dft", "known_error": "On compounds of Ce, Yb and the actinides in our tests, it told rightly whether a magnet has a net moment or is an antiferromagnet in 29 of 41, and gave moments to 30 of 43 that have no magnetic order. Its competing phases and elements may have used any of our builds. Put on one zero, their energies agreed within 0.13 meV per atom in nine of ten, but about one magnetic run in fifty ended in another state."}, "notes": ["The moments are spins alone, and a site's is that within a sphere whose radius is about 0.4 of its atom's shortest bond.", "A label such as S1 counts that element's sites, in the structure's order.", "The values with spin–orbit coupling rest on a further run, with no atom moved and the spins started along c. All the others leave it out. A small change in an actinide's spin doesn't show that the coupling matters little.", "The polarisation is averaged over about 0.1 eV.", "A partly filled 5f shell has several states in r²SCAN, and a calculation can end in one that is up to 0.1 eV per atom above the lowest, with another gap and another ranking of the magnetic orders.", "The moments on uranium are the spins alone, without the orbital moment, which opposes the spin and is usually as large or larger. The real moments on uranium, and their order, may be quite different, or they may vanish.", "Without a U, r²SCAN+rVV10 can turn an insulating sulfide or selenide with moments into a metal, as r²SCAN did GaV₄S₈ in our tests, though most such metals had no gap in HSE06 either.", "r²SCAN+rVV10 can give a metal moments that are too large, or that the real one lacks, and can choose the wrong order."], "caution": "Some of these results are doubtful; see the notes after them.", "values": {"magnetic_order": "ferromagnetic", "kind_of_order_is_decided_in_this_method": true, "net_moment_μB_per_formula_unit": 2.0, "magnetisation_T": 0.094, "site_moments_μB": {"U": 1.44, "Ti": 0.47, "S1": -0.05, "S2": -0.05}, "spin_polarisation_at_fermi_level_percent": 100, "whole_band_gap_of_the_insulating_spin_eV": 1.64, "with_spin_orbit": {"sizes_of_spin_moments_μB": {"U": 1.31, "Ti": 0.48}, "net_spin_moment_μB_per_formula_unit": 1.91}, "without_it_on_the_same_k_points": {"sizes_of_spin_moments_μB": {"U": 1.44, "Ti": 0.47}, "net_spin_moment_μB_per_formula_unit": 2.0}, "list_of_orders": [{"order": "parallel spins", "energy_meV_per_magnetic_atom": 0}, {"order": "spins opposed in none of the Ti–U pairs at 4.94 Å, half at 5.00 Å and all of the U–U pairs at 7.14 Å", "energy_meV_per_magnetic_atom": 17.5}, {"order": "spins opposed in all of the Ti–U pairs at 4.94 Å, none at 5.00 Å and none of the U–U pairs at 7.14 Å", "energy_meV_per_magnetic_atom": 22}]}, "structure": {"cell": {"a": 12.164, "b": 7.008, "c": 7.139, "beta": 125.65}, "sites": [["Ba", "4i", 0.2484, 0, 0.7441], ["U", "2a", 0, 0, 0], ["Ti", "2d", 0, 0.5, 0.5], ["S", "4i", 0.2587, 0, 0.1952], ["S", "8j", 0.0338, 0.257, 0.2925]], "relaxed_in": "r²SCAN+rVV10", "starting_structure": "a calculated one from the Alexandria database"}, "ground_state": {"method": "r²SCAN+rVV10", "program": "dft", "energy_above_hull_meV_per_atom": 30}, "notes_on_the_results": {"notes": ["By their coarse meshes of k-points, the list's energies can be several meV off.", "The pairs that S bridges at over 140° are Ti–S–U at 4.94 Å (159°) and 5.00 Å (165°).", "This is the lowest state found from 11 collinear starts. The list's distances and energies, per U or Ti atom, are from rougher runs with fewer k-points, on the structure relaxed from parallel spins. With the full k-points, and relaxed only where that promised a gain, the best other state lies 17.7 meV per U or Ti atom higher. The list leaves out further states, from +37 up.", "It is a half-metal, with its gap in the minority spin. r²SCAN puts the filled 5f levels of uranium too high and the empty ones too low, which can close a gap, and then makes its magnetic order and spin polarisation unreliable."]}}